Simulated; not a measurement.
{"compound": "CdI2", "formula": "CdI2", "g_per_mol": 366.2, "ligands_with_charges_guessed_from_their_bond_lengths": {"I": "[I-]"}, "crystal": "The start is a measured structure (Gulzari et al., 1971, Acta Crystallographica B (24,1968-38,1982) 27 2293; COD 2106204). As it's used here, it's in P3m1 and is made of endless layers, with 8 CdI2 in a primitive cell.", "method": "Plane-wave PAW DFT in VASP 6.6.1, at 520 eV, without spin–orbit coupling. rev-vdW-DF2 relaxed the crystal, with its cell and in its starting symmetry unless a mode at Γ proved clearly unstable, and the free molecule. r²SCAN-D4, r²SCAN+rVV10 and, in all but the dearest crystals, PBE0-D4 are single points on those structures. The compound is taken to stay this crystal and to evaporate whole: melting, other crystal forms, the loss of a ligand and decomposition weren't calculated, so a value doesn't show that it can be sublimed. Each molecule is in a cube that keeps it over 9 Å from its images, with a dipole correction. The crystal's k-mesh is 4×4×1 for its energies, in a primitive cell of 4.3×4.3×54.7 Å. PBE0's exact exchange is cut off at 7 Å in both phases. No other size of molecule was tried in the vapour. Every method shares rev-vdW-DF2's harmonic vibrations. The crystal has no thermal expansion or disorder, which overstates the entropy of sublimation and the pressure. The gas is ideal, with one conformer and any mirror image. Above its melting point the real pressure is the liquid's, which is lower. The vibrations come from finite differences, of 0.007 Å in the gas and 0.015 Å in the crystal, in a cell of 216 atoms at one k-point, with Phonopy and no dipole–dipole correction. Imaginary modes count as real, and none as under 8 cm⁻¹.", "known_errors": ["In a check against measurements, rev-vdW-DF2 met our marks for enthalpies and temperatures, but missed our mark for changes between like compounds. They're mostly halides, carbonyls, cyclopentadienyls and β-diketonates, with no amide or alkoxide. Some vibrations, single points and gases' shapes were redone after its first scores.", "On 69 measured crystals the enthalpy's mean error was 13% in rev-vdW-DF2, 13% in r²SCAN-D4, 19% in r²SCAN+rVV10 and 11% in PBE0-D4, with biases of +8%, +3%, +17% and +3%. Part of that is the measurements', as two of one compound differ by 13% on average, in the 39 that have several. In rev-vdW-DF2 the change between 92 like pairs was off by 14 kJ/mol (81% of its mean size), with the right sign in 40 of the 53 changes of 10 kJ/mol or more.", "On 29, the kelvins at which a measured pressure is reached were off by 8%, 12%, 8% and 12%, in that order of methods, and the pressures by a mean 1.0, 1.6, 1.0 and 1.7 powers of ten. For the 16 metal-organics, hypothetical packings included, log10 of the calculated pressure over the measured one averaged +1.2, +1.9, +0.1 and +2.4, and 9 M(acac)3's entropies of sublimation were 12 to 20% too high, which r²SCAN+rVV10's high enthalpies offset.", "Hypothetical packings were off by 24% in 25 enthalpies and 15% in 6 temperatures, in rev-vdW-DF2. The worst temperature, ZrBr4's, was off by -44%.", "A second DFT program, our DFT code, repeated 44 early crystals' static energies on the same structures. It differed by a mean 1.5% in r²SCAN+rVV10, but was always lower in rev-vdW-DF2: by 4 to 7% for compounds with carbon, and by up to 18% for halides.", "In small crystals, 680 eV (six tested) or finer grids (five) moved the static energies by 0.6% at most. Another 3 Å on the least vacuum and the mesh's least repeat (eleven) moved them by up to 0.3%, or 2% in SbI3. A larger cell for the vibrations moved six crystals' entropies by up to 1.6%, and their lowest optical modes by up to 7%, but in 39 whose first cell had forces of over 0.04 eV/Å it moved the entropy by up to 6%, and in 17 of those a low mode by 10 to 58%. ", "For a random 30 early molecules of over 35 atoms, a longer search of the gas's shapes, from another seed, gained at most 0.6 kJ/mol (0.3% of the static energy). "], "spin": {"net_unpaired_electrons": "0", "about": "No other spin of the crystal's own molecule was calculated."}, "sublimation": [{"change": "CdI2, crystal → CdI2, gas", "static_energy_kJ_per_mol": {"rev-vdW-DF2": 137.7, "r²SCAN-D4": 140.9, "r²SCAN+rVV10": 154.3, "PBE0-D4": 161.4, "range": "23.7 kJ/mol, 16% of their mean size"}, "enthalpy_at_298_K_kJ_per_mol": {"rev-vdW-DF2": 134.1, "r²SCAN-D4": 137.3, "r²SCAN+rVV10": 150.7, "PBE0-D4": 157.8, "range": "23.7 kJ/mol, 16% of their mean size"}, "entropy_at_298_K_and_1_bar_J_per_mol_K": 166, "zero_point_change_kJ_per_mol": -1.0}, {"change": "2 CdI2, crystal → Cd2I4 (the dimer), gas", "static_energy_kJ_per_mol": {"rev-vdW-DF2": 201.7, "r²SCAN-D4": 196.6, "r²SCAN+rVV10": 218.9, "PBE0-D4": 236.8, "range": "40.2 kJ/mol, 19% of their mean size"}, "enthalpy_at_298_K_kJ_per_mol": {"rev-vdW-DF2": 196.9, "r²SCAN-D4": 191.8, "r²SCAN+rVV10": 214.1, "PBE0-D4": 232.0, "range": "40.2 kJ/mol, 19% of their mean size"}, "entropy_at_298_K_and_1_bar_J_per_mol_K": 225, "zero_point_change_kJ_per_mol": -1.3}], "vapour_pressure_over_the_crystal": {"°C": [25, 300, 350, 400], "log10_Pa": {"rev-vdW-DF2": [-9.8, 1.3, 2.3, 3.1], "r²SCAN-D4": [-10.4, 1.0, 2.0, 2.8], "r²SCAN+rVV10": [-12.7, -0.2, 0.9, 1.8], "PBE0-D4": [-14.0, -0.9, 0.3, 1.2], "range": [4.2, 2.2, 2.0, 1.9]}, "K_at_which_it_is_133_Pa_(1_Torr)": {"rev-vdW-DF2": 615, "r²SCAN-D4": 630, "r²SCAN+rVV10": 693, "PBE0-D4": 728, "range": "113 K, 17% of their mean size"}, "share_of_the_molecules_there": {"CdI2": {"rev-vdW-DF2": 0.99, "r²SCAN-D4": 0.97, "r²SCAN+rVV10": 0.98, "PBE0-D4": 1.0}, "Cd2I4 (the dimer)": {"rev-vdW-DF2": 0.0051, "r²SCAN-D4": 0.032, "r²SCAN+rVV10": 0.017, "PBE0-D4": 0.0049}}}, "parts_of_the_first_static_energy_kJ_per_mol": {"the_D4_term_of_r²SCAN-D4": 32.9, "the_D4_term_of_PBE0-D4": 88.1}, "in_rev-vdW-DF2": {"crystal": {"density_g_per_cm3": 5.593, "lowest_optical_modes_at_Γ_cm-1": "6 6 6 6 11 11 11 11 11 11 15 15", "space_group": "P3m1", "hall_symbol": "P 3 -2\"", "cell_Å_and_degrees": [4.286, 4.286, 54.685, 90.0, 90.0, 120.0], "fractional_sites": "I 0.0000 0.0000 0.8748; I 0.6667 0.3333 0.9378; I 0.0000 0.0000 0.7497; I 0.6667 0.3333 0.8128; I 0.0000 0.0000 0.2497; I 0.6667 0.3333 0.3128; I 0.6667 0.3333 0.5628; I 0.0000 0.0000 0.4997; I 0.6667 0.3333 0.0628; I 0.0000 0.0000 0.9997; I 0.0000 0.0000 0.6247; I 0.6667 0.3333 0.6878; I 0.6667 0.3333 0.4378; I 0.3333 0.6667 0.3747; I 0.3333 0.6667 0.1247; I 0.6667 0.3333 0.1878; Cd 0.3333 0.6667 0.9063; Cd 0.3333 0.6667 0.7813; Cd 0.3333 0.6667 0.2812; Cd 0.3333 0.6667 0.5313; Cd 0.3333 0.6667 0.0312; Cd 0.3333 0.6667 0.6563; Cd 0.0000 0.0000 0.4062; Cd 0.0000 0.0000 0.1562"}, "gas": {"CdI2": {"search": "The learned potential OrbMol-v2 relaxed 16 shaken starts, with its groups turned and its ligands swung about the metal. DFT relaxed the shape that it has in the crystal's start, and the potential's lowest. They ended within 0.3 kJ/mol.", "net_unpaired_electrons": 0, "ligand_atoms_at_bonding_distance": "Cd has 2 I", "dipole_D": 0.0, "symmetry_within_0.3_Å": {"symmetry_number": 2}, "lowest_modes_cm-1": "49 49 142 255", "structure_Å": "I 1.347 1.609 -1.529; I -1.348 -1.609 1.529; Cd 0.000 0.000 0.000"}, "Cd2I4 (the dimer)": {"search": "The learned potential OrbMol-v2 relaxed 24 shaken starts, with its groups turned and its ligands swung about the metal. DFT relaxed the shape that it has in the crystal's start, and the potential's lowest. They ended within 0.3 kJ/mol.", "net_unpaired_electrons": 0, "ligand_atoms_at_bonding_distance": "Cd has 3 I (×2)", "dipole_D": 0.0, "symmetry_within_0.3_Å": {"symmetry_number": 4}, "lowest_modes_cm-1": "8 25 25 44 47 54 107 108 123 144 207 215", "structure_Å": "I -1.693 0.664 1.061; I 2.603 2.759 2.427; I -2.603 -2.759 -2.427; I 1.693 -0.664 -1.061; Cd -1.085 -1.150 -1.011; Cd 1.085 1.150 1.011"}}}, "run_times": ["rev-vdW-DF2 relaxation of a crystal and its cell in VASP (24 atoms): 219 s on 16 vCPUs (AMD EPYC).", "rev-vdW-DF2 force constants of a crystal by finite differences in VASP, 24 runs (216 atoms): 12,812 to 35,830 s each on 32 vCPUs (AMD EPYC, Intel Xeon).", "phonons and free energies from the force constants, in Phonopy, 2 runs (24 atoms): 2 to 3 s each on 4 vCPUs (AMD EPYC).", "single points on a crystal, up to r²SCAN+rVV10, in VASP (24 atoms): 255 s on 16 vCPUs (AMD EPYC).", "single points on a crystal, up to PBE0, in VASP (24 atoms): 5,032 s on 16 vCPUs (AMD EPYC).", "a search of a molecule's shapes, with the learned potential OrbMol-v2, 2 runs (3 to 6 atoms): 13 to 14 s each on 8 vCPUs (Intel Xeon).", "rev-vdW-DF2 relaxation of a molecule in VASP, 4 runs (3 to 6 atoms): 77 to 1,105 s each on 16 vCPUs (AMD EPYC, Intel Xeon).", "rev-vdW-DF2 force constants of a molecule by finite differences in VASP, 2 runs (3 to 6 atoms): 436 to 478 s each on 16 vCPUs (AMD EPYC).", "single points on a molecule, up to r²SCAN+rVV10, in VASP, 2 runs (3 to 6 atoms): 107 to 132 s each on 16 vCPUs (AMD EPYC).", "single points on a molecule, up to PBE0, in VASP, 2 runs (3 to 6 atoms): 51 to 102 s each on 16 vCPUs (AMD EPYC, Intel Xeon)."]}